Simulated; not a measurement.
{"formula": "(NH4)2HPO4", "space_group": "P2_1/c", "property": "band gap under pressure", "method": {"name": "r²SCAN+rVV10, from cells of slightly less and more volume with the shape and atoms relaxed, at 0 K", "program": "dft", "known_error": "In our tests of r²SCAN on nine mostly stiff crystals without moments, the gap's dE/d ln V was on average 1.0 eV from the measured one and its dE/dP 7 meV per GPa, though a soft crystal's error per GPa can be many times that."}, "notes": ["Its molecules, chains or layers are only weakly bound to one another, so the modulus, and any slope per GPa, is rough.", "The remaining notes are on the crystal's structure and ground state.", "In a crystal of molecules, the gap in r²SCAN+rVV10 was typically 35 to 45% narrower than by G₀W₀ in our tests."], "values": {"gap_slope_with_pressure_meV_per_GPa": 180, "gap_slope_with_log_volume_eV": -3.5, "least_direct_gap_slope_with_log_volume_eV": -3.5, "hydrostatic_bulk_modulus_GPa": 19.4}, "structure": {"cell": {"a": 10.642, "b": 6.634, "c": 7.791, "beta": 110.05}, "sites": [["N", "4e", 0.0477, 0.1056, 0.2134], ["N", "4e", 0.3768, 0.109, 0.1518], ["H", "4e", 0.0021, 0.1045, 0.3108], ["H", "4e", 0.0246, 0.6553, 0.4066], ["H", "4e", 0.085, -0.0342, 0.1972], ["H", "4e", 0.1236, 0.2133, 0.2483], ["H", "4e", 0.3259, 0.6308, 0.95], ["H", "4e", 0.3216, 0.0999, 0.0128], ["H", "4e", 0.3326, 0.2148, 0.2099], ["H", "4e", 0.3786, -0.0302, 0.2125], ["H", "4e", 0.4735, 0.1549, 0.1665], ["P", "4e", 0.2526, 0.6019, 0.1844], ["O", "4e", 0.1245, 0.7252, 0.1048], ["O", "4e", 0.2324, 0.0904, 0.7795], ["O", "4e", 0.3011, 0.5233, 0.0245], ["O", "4e", 0.3658, 0.7313, 0.3137]], "relaxed_in": "r²SCAN+rVV10", "starting_structure": "a measured one from the Crystallography Open Database"}, "ground_state": {"method": "r²SCAN+rVV10", "program": "dft", "energy_above_hull_meV_per_atom": 0, "band_gap_eV": 5.53, "magnetic_order": "none"}, "notes_on_the_results": {"notes": ["With 2% less and more volume (steps of 0.02 in ln V), and the shape and atoms relaxed, the pressure changes by +0.39 and −0.39 GPa, which is a bulk modulus of 19.4 GPa. Each 1% of volume changes a by 0.19%, b by 0.13% and c by 0.53%, and the angles too.", "The r²SCAN+rVV10 gap changes by +70 meV when squeezed and by −70 meV when stretched, so dE/d ln V is −3.50 eV and dE/dP is 180.1 meV per GPa.", "The gap stays direct, so the least direct gap has nearly the same slope.", "The remaining notes are on the crystal's structure and ground state.", "Its volume ends 5% smaller than in the measured structure from which it began. The calculation leaves out thermal and zero-point expansion."]}, "run_times": {"this_property": ["r²SCAN+rVV10 relaxation in a fixed cell, 9 runs (64 atoms, 72 k-points): from 24 s (1 step) to 74 s (7 steps) on 16 vCPUs, summing to 6.6 min.", "r²SCAN+rVV10 single point with band energies, 3 runs (64 atoms, 24 k-points, bands at 41 k-points): 18 to 22 s each on 16 vCPUs, summing to 61 s.", "Together these used 2.0 vCPU-hours."]}}